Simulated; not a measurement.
{"formula": "CuSc5Se8", "space_group": "F-43m", "property": "lattice thermal conductivity", "of": {"temperature_K": 600}, "method": {"name": "the phonons' Boltzmann equation with three-phonon, four-phonon and isotope scattering, and wave-like tunnelling between branches, on forces from r²SCAN", "program": "The DFT code, phono3py 4.13 and FourPhonon 1.3, with our own scripts for the force constants", "known_error": "In our test of r²SCAN near 300 K on 7 crystals with such strongly damped phonons, it was typically a factor of 1.4 from the measured value, and mostly too low."}, "notes": ["The crystal is taken as perfectly ordered, and any mixing of its elements on one kind of site, as in a solid solution, would usually lower the conductivity, and greatly if their masses differ widely.", "The conductivity is a mean over directions, for the perfect lattice as it is at 0 K, whether or not that survives to this temperature.", "The force constants were fitted to the forces in 56 randomly displaced supercells, with Born charges found by perturbation theory with r²SCAN.", "The strongest bonds set the cubic forces' share, which says little of a loosely held atom.", "The carriers' medians are weighted by the heat that each mode carries, and that of the free path needn't be the product of the other two. These medians follow whichever modes still carry the heat, so more scattering can raise them.", "Branches are counted from the lowest at each wavevector.", "The phonons' mesh has 729 wavevectors, and a listed mode's share of the heat is that of all its equivalent wavevectors together. The modes nearest Γ also stand for the longer waves that the mesh misses, so their shares, and those of the lowest frequencies, depend on the mesh.", "Tunnelling between branches is in the conductivity, and is left out of the shares of the heat and of the medians.", "An element's sites are numbered in the order in which the structure lists them.", "Wavevectors q are in the reciprocal axes of the conventional cell.", "The remaining notes are on the crystal's structure and ground state.", "r²SCAN puts Cu's and Ag's filled d levels too high, so such a compound's gap is typically 0.6 to 1.1 eV too narrow, and can close."], "caution": "Some of these results are doubtful; see the notes after them.", "values": {"conductivity_W_per_m_K": 1.8, "isotopically_pure_conductivity_W_per_m_K": 1.8, "conductivity_in_100_nm_grains_W_per_m_K": 1.3, "frequency_below_which_heat_is_carried_in_100_nm_grains_cm-1": {"50%": 42, "90%": 110}, "percent_of_heat_by_the_lowest_three_branches_in_100_nm_grains": 80, "lattice_thermal_diffusivity_mm2_per_s": 1.1, "isochoric_heat_capacity_MJ_per_m3_K": 1.68, "heat_carriers": {"median_free_path_nm": 32, "median_speed_km_per_s": 2.1, "median_lifetime_ps": 12, "percent_of_heat_capacity_that_carries_half_the_heat": 0.62}, "frequency_below_which_heat_is_carried_cm-1": {"50%": 34, "90%": 86}, "percent_of_heat_by_frequency_cm-1": {"0 to 20": 23, "20 to 40": 38, "40 to 60": 24, "60 to 80": 5, "80 to 100": 2, "100 to 120": 2, "120 to 140": 2, "over 140": 4}, "percent_of_heat_by_branch": {"1": 30, "2": 38, "3": 18, "4": 1, "5": 2, "6": 2, "7 to 42": 10}, "modes_that_carry_the_most_heat": [{"branch": 1, "at": "q = (1/9, 1/9, 1/9)", "equivalent_wavevectors": 8, "frequency_cm-1": 12, "speed_km_per_s": 2.0, "lifetime_ps": 86, "percent_of_heat": 5.5}, {"branch": 2, "at": "q = (1/9, 1/9, 1/9)", "equivalent_wavevectors": 8, "frequency_cm-1": 12, "speed_km_per_s": 2.0, "lifetime_ps": 86, "percent_of_heat": 5.5}, {"branch": 3, "at": "q = (1/9, 1/9, 1/9)", "equivalent_wavevectors": 8, "frequency_cm-1": 28, "speed_km_per_s": 4.7, "lifetime_ps": 16, "percent_of_heat": 5.4}, {"branch": 1, "at": "q = (2/9, 0, 0)", "equivalent_wavevectors": 6, "frequency_cm-1": 16, "speed_km_per_s": 2.4, "lifetime_ps": 80, "percent_of_heat": 4.9}, {"branch": 2, "at": "q = (2/9, 0, 0)", "equivalent_wavevectors": 6, "frequency_cm-1": 16, "speed_km_per_s": 2.4, "lifetime_ps": 80, "percent_of_heat": 4.9}, {"branch": 2, "at": "q = (2/9, 2/9, 0)", "equivalent_wavevectors": 12, "frequency_cm-1": 23, "speed_km_per_s": 2.5, "lifetime_ps": 32, "percent_of_heat": 3.5}, {"branch": 1, "at": "q = (1/3, 1/9, 1/9)", "equivalent_wavevectors": 24, "frequency_cm-1": 24, "speed_km_per_s": 2.3, "lifetime_ps": 19, "percent_of_heat": 3.4}, {"branch": 3, "at": "q = (1/3, 1/9, 1/9)", "equivalent_wavevectors": 24, "frequency_cm-1": 49, "speed_km_per_s": 4.1, "lifetime_ps": 6.0, "percent_of_heat": 3.3}], "heat_capacity_weighted_anharmonic_linewidth_percent_of_frequency": 4.5, "cubic_forces_at_classical_thermal_displacements_percent_of_harmonic": 30, "four_phonon_percent_of_heat_carrying_phonons_scattering": 14, "tunnelling_percent_of_conductivity": 14}, "structure": {"cell": {"a": 11.087}, "sites": [["Cu", "4a", 0, 0, 0], ["Sc", "4c", 0.25, 0.25, 0.25], ["Sc", "16e", 0.6307, 0.6307, 0.6307], ["Se", "16e", 0.3832, 0.3832, 0.3832], ["Se", "16e", 0.8719, 0.8719, 0.8719]], "relaxed_in": "r²SCAN", "starting_structure": "a calculated one from the Alexandria database"}, "ground_state": {"method": "r²SCAN", "program": "dft", "energy_above_hull_meV_per_atom": 49, "magnetic_order": "none"}, "notes_on_the_results": {"notes": ["The conductivity would be 15% higher without four-phonon scattering, and unchanged in the relaxation-time approximation.", "Our own correction for the longest sound waves, which phono3py's mesh samples poorly, gives 12% of the conductivity.", "The grains' walls are taken to scatter every phonon. The conductivity in grains includes 0.26 W/(m K) of tunnelling, which was calculated again with the walls' scattering added to the modes' widths.", "Tunnelling isn't calculated again for the mean values without four-phonon scattering and with one isotope of each element, but is held at 0.26 W/(m K).", "By the fitted force constants, the lowest optical mode at Γ is 71 cm⁻¹, with 71% of its kinetic energy on Se (40% on Se2 and 31% on Se1) and 29% on Sc (29% on Sc2); and the lowest mode of the waves that double the cell, at L, is 41 cm⁻¹, moving the atoms mostly across the wavevector, with 70% of its kinetic energy on Se (35% on Se1 and 35% on Se2) and 24% on Sc (22% on Sc2). A mode can be low because its atoms are heavy, so these shares needn't show which atom is held most loosely.", "At 600 K its phonons are strongly damped. Heat then also shifts their frequencies, which is left out, and can change the value by a third or more.", "A separate calculation of its harmonic spectrum, by frozen waves, found no imaginary mode at its own wavevectors."]}, "run_times": {"this_property": ["Drawing of randomly displaced supercells: 1 s on 4 vCPUs (AMD EPYC).", "r²SCAN single point, 60 runs: from 15 s (42 atoms, 9 k-points) to 50 s (70 atoms, 9 k-points) on 16 vCPUs (AMD EPYC), summing to 30 min.", "r²SCAN DFPT permittivity and Born charges with their ground state (14 atoms, 4×4×4 k-mesh, further k-points of its own for the field's response): 18 s on 16 vCPUs (AMD EPYC).", "phono3py and FourPhonon, phonon Boltzmann transport with three-phonon scattering and randomly sampled four-phonon processes, after a fit of force constants to given forces (14 atoms, 729 three-phonon q-points): 2.0 min on 16 vCPUs (AMD EPYC).", "Together these used 8.7 vCPU-hours."]}}